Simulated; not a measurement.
{"subject": "Segregation of S in place of Si to the coincidence interface of B20 CoSi(001) with Ta-terminated WC-type TaN(0001)", "series": ["Guests in place of Si at the coincidence interface of B20 CoSi(001) with Ta-terminated WC-type TaN(0001), in which the guest changes", "S in place of Si at the interfaces of CoSi (B20), in which the other material or the faces that meet changes"], "method": "Plane-wave PAW r²SCAN, at a cutoff of 510 eV, with no spin–orbit coupling, zero-point energy or entropy. The periodic cell has 307 sites and one guest for every 1.54 nm² of the interface, 8.8 Å from its images. Its size is fixed, and its second interface, whose atoms are held, is 11.5 Å away across the CoSi. The learned potential PET-MAD proposed forms at the interface from 97 starts. r²SCAN relaxed 7 of those forms, mostly the likeliest to be lowest. The perfect crystal, in a cell of 128 sites, was searched likewise. Throughout, the perfect crystal included, the guest replaces one Si atom. It may prefer another sort of site, which isn't compared here. A guest beside a vacancy wasn't tried, and a large one may lie lower there. Nor was it tried on the sites of the TaN or inside that, where it may lie lower. Relaxations ran to 0.015 eV/Å, looser than the program's default, on 3 k-points with a Gaussian smearing of 0.25 eV. Each energy is a single point on 18 k-points, at a smearing of 0.15 eV, with a search for lower electronic states, extrapolated to no smearing. In those the program solves a few k-points and interpolates to the rest, which isn't its default, and the search's trials take a coarser mesh. The other cells' meshes are about as dense. The other methods are such single points on r²SCAN's lowest structures, scaled to their own volume of CoSi: PBEsol (480 eV, lengths × 1.0007) and RPBE (480 eV, lengths × 1.0174). Neighbours are an element's atoms up to 1.25 times as far as its nearest. A segregation energy is a form's energy less that of the guest's lowest form in the perfect crystal, so a negative one means that the interface binds it. Whether the guest would dissolve or precipitate isn't tested.", "known_errors": "In our tests on 6 cases at interfaces, twice the area moved the lowest segregation energy by 0.04 eV on average (8% of the mean size, and at most 0.11 eV), and the change in the work of separation by 0.07 eV on average (8% of the mean size, and at most 0.18 eV). Harder searches on other potentials found a form over 0.05 eV lower, in the bulk or at the interface, in none of 20 random cases, and on the faces in 4 of 20. None of those tests had a compound wire or SiO2. ", "lab_check": "Too few measurements could be compared to pass or fail our segregation energies at interfaces. Against the only one, a loosely measured enthalpy at Al's interface with Al₂O₃, r²SCAN bound the guest too weakly, by 57% of the measured size.", "clean_interface": {"method": "r²SCAN", "surface_cells_of_wire_and_partner": [8, 21], "angle_between_their_shortest_lattice_vectors_deg": 0.0, "wire_strain_percent": 0, "partner_principal_strains_percent": [-0.5, -1.5], "wire_thickness_A": 11.5, "partner_thickness_A": 10.9, "wire_atoms_in_a_full_layer": 32, "wire_atoms_added_at_the_interface": 0, "wires_outer_layers": [{"atoms": 32, "spacing_from_the_partners_first_layer_A": 2.45}], "pairs_across_the_interface": {"Co-N": {"shortest_A": 3.55}, "Co-Ta": {"shortest_A": 2.39, "within_3.55_A": {"pairs_per_nm2": 27.3, "mean_A": 2.94}}, "Si-N": {"shortest_A": 3.57}, "Si-Ta": {"shortest_A": 2.43, "within_3.37_A": {"pairs_per_nm2": 27.3, "mean_A": 2.88}}}, "work_of_separation_J_m2": 4.14, "work_of_parting_one_layer_within_the_wire_J_m2": 3.03, "doubts": ["Some of these results are doubtful; see the notes after them."], "found_by": "learned potentials' searches over translations and the number of the wire's formula units, with the lowest forms relaxed in r²SCAN. The orientation and termination were chosen, and the interface was kept sharp.", "notes_on_the_results": {"doubts": ["It has an electronic state 0.25 eV a cell below the one in which it was relaxed."]}}, "doubts": ["Some of these results are doubtful; see the notes after them."], "in_the_perfect_crystal": [{"form": "in place of Si", "r²SCAN": {"site_without_the_guest": {"neighbours": "7 Co at a mean 2.35 Å and 6 Si at a mean 2.71 Å", "Voronoi_volume_A3": 10.6}, "guest_to_neighbours_A": {"Co": [2.23, 2.23, 2.23, 2.27, 2.38, 2.38, 2.38], "Si": [2.77, 2.78, 2.78, 2.81, 2.81, 2.81]}, "guest_Voronoi_volume_A3": 10.4, "largest_move_of_the_host_A": 0.08, "guest_Bader_charge_e": -0.69}}], "at_the_interface": [{"form": "in place of Si, 1.3 Å from the plane", "such_places_per_nm2": 0.65, "r²SCAN": {"site_without_the_guest": {"neighbours": "5 Co at a mean 2.30 Å, 3 Si at a mean 2.54 Å and 1 Ta at a mean 2.43 Å", "Voronoi_volume_A3": 11.6}, "guest_to_neighbours_A": {"Co": [2.13, 2.15, 2.16, 2.19, 2.58], "Ta": [2.34], "Si": [2.53, 2.59, 2.74]}, "guest_Voronoi_volume_A3": 11.2, "largest_move_of_the_host_A": 0.19, "guest_Bader_charge_e": -0.86, "segregation_energy_eV": -1.91}}, {"form": "in place of Si, 0.8 Å from the plane", "such_places_per_nm2": 0.65, "r²SCAN": {"site_without_the_guest": {"neighbours": "5 Co at a mean 2.39 Å, 5 Si at a mean 2.87 Å and 3 Ta at a mean 2.90 Å", "Voronoi_volume_A3": 12.6}, "guest_off_that_site_A": 0.61, "guest_to_neighbours_A": {"Co": [2.22, 2.25, 2.41], "Ta": [2.45, 2.52, 2.65], "Si": [2.53, 2.93]}, "guest_Voronoi_volume_A3": 13.2, "largest_move_of_the_host_A": 0.26, "guest_Bader_charge_e": -1.01, "segregation_energy_eV": -1.34}}, {"form": "in place of Si, 0.8 Å from the plane", "such_places_per_nm2": 0.65, "r²SCAN": {"site_without_the_guest": {"neighbours": "6 Co at a mean 2.39 Å, 5 Si at a mean 2.76 Å and 3 Ta at a mean 3.18 Å", "Voronoi_volume_A3": 12.0}, "guest_off_that_site_A": 0.95, "guest_to_neighbours_A": {"Co": [2.15, 2.22, 2.25], "Ta": [2.43, 2.51, 2.62], "Si": [2.54, 3.06]}, "guest_Voronoi_volume_A3": 12.7, "largest_move_of_the_host_A": 0.36, "guest_Bader_charge_e": -1.03, "segregation_energy_eV": -1.18}}, {"form": "in place of Si, 1.1 Å from the plane", "such_places_per_nm2": 0.65, "r²SCAN": {"site_without_the_guest": {"neighbours": "5 Co at a mean 2.32 Å, 2 Ta at a mean 2.70 Å and 3 Si at a mean 2.62 Å", "Voronoi_volume_A3": 12.0}, "guest_to_neighbours_A": {"Co": [2.2, 2.22, 2.24, 2.24, 2.35], "Ta": [2.38], "Si": [2.65, 2.69, 2.71]}, "guest_Voronoi_volume_A3": 11.5, "largest_move_of_the_host_A": 0.25, "guest_Bader_charge_e": -0.86, "segregation_energy_eV": -1.17}}, {"form": "in place of Si, 1.4 Å from the plane (the roomiest site)", "such_places_per_nm2": 0.65, "r²SCAN": {"site_without_the_guest": {"neighbours": "5 Co at a mean 2.39 Å, 4 Si at a mean 2.78 Å and 3 Ta at a mean 2.98 Å", "Voronoi_volume_A3": 12.7}, "guest_off_that_site_A": 0.4, "guest_to_neighbours_A": {"Co": [2.21, 2.25, 2.45, 2.5], "Ta": [2.44, 2.72, 3.03], "Si": [2.6, 2.7, 3.19]}, "guest_Voronoi_volume_A3": 13.1, "largest_move_of_the_host_A": 0.12, "guest_Bader_charge_e": -0.89, "segregation_energy_eV": -1.16}}, {"form": "in place of Si, 1.0 Å from the plane", "such_places_per_nm2": 0.65, "r²SCAN": {"site_without_the_guest": {"neighbours": "5 Co at a mean 2.37 Å, 3 Ta at a mean 2.69 Å and 3 Si at a mean 2.69 Å", "Voronoi_volume_A3": 11.9}, "guest_to_neighbours_A": {"Co": [2.17, 2.18, 2.24, 2.49], "Ta": [2.5, 2.5, 2.66], "Si": [2.68, 2.94, 3.04]}, "guest_Voronoi_volume_A3": 11.7, "largest_move_of_the_host_A": 0.15, "guest_Bader_charge_e": -1.04, "segregation_energy_eV": -0.98}}, {"form": "in place of Si, 3.4 Å from the plane (the tightest site)", "such_places_per_nm2": 0.65, "r²SCAN": {"site_without_the_guest": {"neighbours": "7 Co at a mean 2.33 Å and 6 Si at a mean 2.75 Å", "Voronoi_volume_A3": 10.4}, "guest_to_neighbours_A": {"Co": [2.12, 2.15, 2.16, 2.18, 2.38, 2.45, 2.59], "Si": [2.68, 2.74, 2.78, 2.87, 2.89, 3.11]}, "guest_Voronoi_volume_A3": 10.3, "largest_move_of_the_host_A": 0.19, "guest_Bader_charge_e": -0.67, "segregation_energy_eV": -0.57}}], "lowest_form": {"segregation_energy_eV": {"r²SCAN": -1.91, "PBEsol": -1.77, "RPBE": -1.68}, "agreement": "The methods agree on the sign. In r²SCAN, PBEsol and RPBE the interface binds the guest. They span 0.23 eV, or 12% of the largest."}, "cohesion": {"method": "The cell is parted between its two materials by 13 Å of vacuum, with a dipole correction, and relaxed. The change in the work of separation is the guest's energy on the faces less that in its lowest form at the interface (Rice and Wang's measure), so a positive one strengthens it and a negative one embrittles it. This is ideal brittle parting, with no plasticity, and it matters only as far as the guest gathers there. r²SCAN relaxed 8 forms on the faces, all but one from the potential. The two materials stay joined at the cell's second interface.", "lab_check": "This sort missed its lab check, of the sign of a guest's effect on adhesion. With the guest in the lowest form that counted on either face, r²SCAN (in some cases r²SCAN+rVV10) had the right sign in 12 of 13 cases where it lowers a measured adhesion, and in 6 of 11 where it raises one (3 of 11 before we found values on oxides' faces unsound, and stopped counting them). With the guest kept on the wire's face those were 9 of 13 and 9 of 11. Most of the measurements are loose, and a bare face can be far more reactive than a real one.", "doubts": ["Some of these results are doubtful; see the notes after them."], "with_the_guest_on_the_face_of_the_wire": {"form": "in place of Si, 0.2 Å beyond the outermost plane of the face of CoSi", "r²SCAN": {"site_without_the_guest": {"neighbours": "5 Co at a mean 2.35 Å and 3 Si at a mean 2.67 Å"}, "guest_off_that_site_A": 0.31, "guest_to_neighbours_A": {"Co": [2.19, 2.27, 2.35, 2.38, 2.63], "Si": [2.89, 2.93, 3.01]}, "largest_move_of_the_host_A": 0.15, "guest_Bader_charge_e": -0.7, "change_in_work_function_eV": -0.04, "segregation_energy_eV": -2.52}, "change_in_work_of_separation_eV_per_guest": {"r²SCAN": -0.61, "PBEsol": -0.39, "RPBE": -0.63}, "at_this_coverage": {"r²SCAN": {"J_m2": -0.06, "percent_of_the_clean_work": -1.5}}, "agreement": "The methods agree on the sign. In r²SCAN, PBEsol and RPBE it lowers the work of this parting, which isn't the easiest. They span 0.24 eV, or 38% of the largest."}, "with_the_guest_on_the_face_of_the_other_material": {"form": "1.8 Å beyond the outermost plane of the face of TaN, with one Si site left empty on the other face", "r²SCAN": {"site_without_the_guest": {"neighbours": "5 Co at a mean 2.36 Å and 3 Si at a mean 2.66 Å"}, "guest_to_neighbours_A": {"Ta": [2.46, 2.46, 2.47], "N": [3.19]}, "largest_move_of_the_host_A": 0.14, "guest_Bader_charge_e": -1.04, "change_in_work_function_eV": 0.0, "segregation_energy_eV": -4.22}, "change_in_work_of_separation_eV_per_guest": {"r²SCAN": -2.31, "PBEsol": -1.39, "RPBE": -2.18}, "at_this_coverage": {"r²SCAN": {"J_m2": -0.24, "percent_of_the_clean_work": -5.8}}, "agreement": "The methods agree on the sign. In r²SCAN, PBEsol and RPBE it lowers the work of separation of the interface. They span 0.92 eV, or 40% of the largest."}, "notes_on_the_results": {"doubts": ["In r²SCAN and RPBE, on the faces, the cell without the guest is magnetic, which may be an artefact.", "The clean CoSi parts more easily within itself, so this isn't where the joint would break, and its own atoms may also gain by staying on the other face."]}}, "structure": {"about": "The lowest form at the interface, relaxed in r²SCAN, in Å, from the guest outwards. The interface is normal to z.", "cell": [[8.764, 0.0, 0.0], [-4.382, 17.529, 0.0], [-0.312, -1.051, 22.454]], "atoms": "S 0.00 0.00 0.00; Co -0.97 1.89 0.12; Co 1.99 0.01 -0.81; Co -0.97 -1.92 0.18; Co -0.21 -0.87 -2.00; Ta -0.40 -0.01 2.30; Si 1.13 2.15 -0.69; Co -2.50 0.04 -0.65; Si 1.14 -2.23 -0.65; Si -1.15 1.30 -2.12; Ta 2.51 -0.01 2.21; Co 1.07 1.26 -2.94; Ta 1.06 2.53 2.21; Ta 1.05 -2.58 2.23; Si 1.96 -0.88 -2.87; Si -1.12 -3.02 -1.91; Co 3.14 -2.04 0.20; Co 3.14 2.14 0.16; Si -2.46 -0.88 -2.79; Si -3.28 -2.06 0.02; Si -3.28 2.12 -0.01; Ta -1.86 2.56 2.33; Co -0.24 3.40 -1.98; N 1.06 0.82 3.73; Ta -1.87 -2.64 2.34; Ta -3.28 -0.10 2.29; Si 4.08 0.07 0.10; Si -0.19 4.07 0.21; Si 3.34 1.31 -2.07; Si -0.16 -4.14 0.25; N -0.41 -1.73 3.76; Si -0.25 -0.05 -4.24; N -1.86 0.84 3.77; Co 1.08 -3.12 -2.80; Co -3.33 1.25 -2.94; Co 4.20 -0.94 -1.95; Co -1.12 -2.19 -4.09; Co 2.01 -4.32 -0.59; Co 2.00 4.34 -0.64; N 2.51 -1.71 3.75; Co -1.12 2.20 -4.21; Co -2.40 -4.23 -0.38; Si 1.97 3.49 -2.80; Si 3.35 -3.05 -1.94; Co -2.40 4.28 -0.51; Si -2.45 3.47 -2.76; N -0.40 3.33 3.80; Ta -0.41 -0.03 5.20; Ta 4.00 -2.57 2.40; Co -3.30 -3.11 -2.79; N -3.31 -1.71 3.81; Co 2.03 -0.01 -5.09; N 3.98 0.79 3.74; Co -0.19 -5.26 -1.78; Si 1.14 -2.26 -4.95; Si 1.14 2.14 -5.06; Co -2.37 -0.01 -5.09; N 2.53 3.32 3.80; Ta -0.39 5.09 2.48; Ta -0.45 -5.10 2.52; Co 3.30 -2.22 -4.10; Co 3.28 2.20 -4.18; Ta 2.51 -0.03 5.18; N 1.04 -4.22 3.84; Ta 1.06 2.48 5.20; Ta -4.74 2.51 2.38; Ta 1.05 -2.54 5.21; Si 4.10 -4.24 0.28; Si 4.15 -0.07 -4.23; Co -4.55 3.39 -1.88; Si -0.25 -4.44 -4.03; Si -1.08 5.61 -1.88; Si -0.24 4.33 -4.18; Ta 2.49 5.00 2.34; N -1.87 -4.25 3.90; N -3.32 3.36 3.80; Ta -1.87 2.48 5.22; Ta 2.51 -5.02 2.36; Ta -1.87 -2.54 5.25; Ta -3.33 -0.03 5.20; Si 1.96 -5.28 -2.65; Si -4.67 4.23 0.24; Si -2.43 -5.25 -2.56; Co 1.06 5.60 -2.76; Si -3.25 -2.26 -4.96; Si -3.24 2.14 -5.05; Co -0.15 -0.95 -6.33; Co -1.08 6.33 0.38; Ta -3.30 5.09 2.29; Si 1.11 6.41 -0.25; Co -1.03 -6.42 0.40; Si 1.13 -6.53 -0.32; Si -1.04 1.31 -6.47; N 1.05 0.80 6.64; Co 2.03 -4.40 -4.89; N -0.41 -1.70 6.67; N -1.87 0.80 6.65; Co 2.02 4.37 -5.03; N 3.97 -4.24 3.84; Co -2.37 -4.39 -4.89; Co 4.24 -5.31 -1.75; Ta 3.97 -2.54 5.25; Co -3.30 5.60 -2.74; N 1.08 5.83 3.87; Si -1.06 -3.10 -6.29; Co -2.37 4.39 -5.04; Co -0.16 3.48 -6.35; N -1.88 5.86 3.85; Ta -0.40 4.98 5.28; Si -3.25 6.51 -0.19; Co 3.24 -6.51 0.39; Si 4.16 -4.47 -4.03; N 2.51 -1.70 6.67; Ta -0.41 -5.05 5.32; Si 3.35 1.31 -6.45; N -0.41 3.30 6.68; Co 1.11 1.23 -7.28; Ta -4.79 2.47 5.23; Si 2.00 -0.93 -7.20; Si -4.60 4.32 -4.15; Si -2.42 -0.90 -7.19; N -3.33 -1.71 6.68; Ta 2.52 4.98 5.27; Co 4.22 -0.96 -6.35; Ta 2.51 -5.04 5.28; Si -1.08 -7.44 -1.77; Co -1.11 -6.59 -3.90; Co -1.11 6.54 -4.00; N 3.97 0.80 6.65; N -0.41 -6.76 3.89; Si 3.36 -3.12 -6.35; Ta 5.45 -5.12 2.35; Co 1.14 -3.16 -7.10; N 2.51 3.30 6.68; Ta 1.07 7.48 2.33; Ta 1.06 -7.52 2.32; Co -0.19 7.75 -1.75; Ta -3.33 4.98 5.26; N 1.05 -4.21 6.72; Co 1.07 -7.52 -2.63; Si -5.42 5.65 -1.88; Co -0.16 -5.33 -6.10; Co -3.29 1.27 -7.31; Ta -0.42 -0.03 8.11; N 2.51 -6.70 3.86; N -3.33 3.30 6.68; N -1.87 -4.21 6.74; Ta -1.86 7.59 2.39; Si 1.14 6.50 -4.88; Ta -1.89 -7.61 2.41; Si 1.15 -6.64 -4.76; Si 1.97 3.54 -7.21; Co 3.29 -6.61 -3.92; Si 3.33 -7.47 -1.79; Si -2.38 3.56 -7.21; N -4.79 5.81 3.85; Co -5.46 6.48 0.37; Si 1.96 7.84 -2.58; Ta 2.51 -0.03 8.10; Co -3.31 -3.18 -7.19; Ta 1.05 2.46 8.10; Co -4.54 3.48 -6.35; Ta 1.04 -2.53 8.12; Si 5.49 -6.59 -0.08; Si -2.42 7.84 -2.59; Si -0.26 8.62 0.33; Si -1.04 5.72 -6.39; Ta -1.88 2.46 8.12; Si -0.24 -8.72 0.32; Ta -1.88 -2.54 8.15; Si -3.22 6.51 -4.87; Ta -3.34 -0.04 8.09; Co -1.07 -2.22 -8.44; Si -0.18 -0.12 -8.80; N 3.97 -4.21 6.73; Ta 4.00 -7.52 2.49; N 1.06 5.81 6.73; Co -1.04 2.27 -8.62; Co 1.97 8.77 -0.40; Si 2.02 -5.31 -6.98; Si -2.47 -5.26 -6.96; N -1.87 5.81 6.72; Co -2.39 8.78 -0.44; Ta 5.43 -5.05 5.30; Co 4.21 -5.35 -6.12; Co -4.55 7.79 -1.73; N -0.41 8.31 3.89; Ta 1.06 7.48 5.31; Co 1.07 5.67 -7.22; Ta -4.80 7.50 2.52; Ta 1.05 -7.54 5.31; Ta -1.87 7.49 5.31; Ta 3.96 -2.53 8.15; Co -5.49 6.55 -3.99; Ta -1.87 -7.55 5.34; Co 3.33 -2.25 -8.56; Co 3.32 2.27 -8.58; N 5.45 -6.73 3.91; Si -0.20 -4.47 -8.40; Si -0.23 8.67 -3.98; N -0.41 -6.72 6.78; Ta -0.41 4.96 8.16; N 1.04 0.79 9.54; Co 2.01 -0.18 -9.42; Si 1.11 -2.45 -9.26; Ta -0.42 -5.04 8.22; Si 1.20 2.12 -9.35; Co 5.46 -7.53 -2.64; Si -1.06 -7.47 -6.10; N -0.44 -1.69 9.55; Co -2.37 -0.05 -9.42; N -1.89 0.77 9.51; Co -3.27 5.72 -7.18; Ta -4.80 2.47 8.13; Si 4.18 -0.01 -8.84; N -3.33 8.34 3.90; N 2.51 -6.71 6.76; Si 5.52 -6.65 -4.78; Ta 2.51 4.97 8.18; Ta 2.51 -5.03 8.18; Co -0.17 7.83 -6.14; Si -0.18 4.43 -8.93; N 2.51 -1.66 9.56; Ta 3.97 -7.55 5.33; Si -5.42 5.71 -6.30; Si -3.17 -2.31 -9.29; N -0.43 3.27 9.54; Ta -3.34 4.96 8.14; N -4.79 5.81 6.74; Si -3.20 2.31 -9.34; Co 2.01 8.73 -4.84; Co -2.36 8.74 -4.84; Co 1.12 -7.49 -6.94; N -3.34 -1.72 9.57; Si 3.35 -7.48 -6.22; Ta -4.79 7.48 5.34; Co 1.92 -4.59 -9.18; N 2.51 3.31 9.59; Co -2.23 -4.43 -9.20; Co -1.15 -6.55 -8.15; N 1.04 -4.19 9.61; Si -4.61 8.68 -3.97; Co 2.08 4.51 -9.38; N -3.34 3.25 9.57; N -1.89 -4.21 9.62; N -4.81 0.82 9.54; N -0.41 8.31 6.76; Co -2.43 4.59 -9.40; Si 1.94 7.91 -7.01; Si -4.58 4.47 -8.65; Si -2.35 7.93 -7.05; Si 4.20 -4.45 -9.02; Co -4.54 7.83 -6.14; Co -1.05 6.73 -8.61; N 5.44 -6.72 6.78; Ta 5.43 -5.04 8.19; Ta -0.43 -0.05 11.09; N -6.24 8.30 3.93; Ta 1.05 7.47 8.21; Co 3.37 -6.55 -8.40; Si 0.88 -6.56 -9.00; N 3.96 -4.16 9.61; Ta 1.05 -7.55 8.22; N -3.33 8.32 6.77; Ta -1.87 7.47 8.19; Ta 1.02 -2.45 10.94; N 1.05 5.77 9.62; Ta 1.02 2.48 10.95; Ta 2.50 0.06 11.03; N -1.87 5.76 9.56; Ta -1.87 -7.55 8.26; Ta -3.34 -0.03 10.91; Ta -1.86 2.38 11.04; Ta -1.85 -2.54 11.08; Si 1.22 6.77 -9.25; Co 5.44 -7.54 -7.04; N -0.42 -6.71 9.70; Ta 3.97 -7.55 8.22; Si -3.33 6.85 -9.22; N 2.52 -6.67 9.64; Co -5.46 6.68 -8.35; Ta 3.93 -2.44 11.12; Ta -4.79 7.47 8.24; Ta -0.43 4.88 11.10; N -4.79 5.79 9.62; Ta -0.41 -5.02 11.21; Ta -4.81 2.48 11.12; Ta 2.50 -4.97 11.08; N -6.25 8.31 6.79; Ta 2.51 4.99 11.11; Ta -3.29 4.91 10.94; Si 5.59 -6.53 -9.11; Ta -3.37 -5.01 11.03; Si -0.18 8.89 -9.02; N -0.43 8.31 9.63; Si -4.57 8.79 -8.33; Co 2.19 8.91 -9.17; N 5.42 -6.73 9.69; Ta -1.53 -6.50 -11.19; Co -2.47 9.01 -9.19; N -3.33 8.27 9.67; Ta 1.03 7.44 11.06; Ta 1.07 -7.54 11.06; Ta -1.86 7.38 11.09; Ta 3.93 -7.60 11.13; N -6.25 8.30 9.71; Ta -4.46 8.48 -11.23"}, "notes_on_the_results": {"doubts": ["r²SCAN gives CoSi moments here that are probably that functional's error, and which have moved its values at such interfaces by up to about 30%. So the other methods are the better guide.", "In r²SCAN, at the interface, the cell without the guest is magnetic, which may be an artefact."]}, "run_times": ["relaxations with the learned potential PET-MAD, which propose the guest's sites, 3 runs (128 to 307 atoms): 72 to 877 s each on 16 vCPUs (AMD EPYC, Intel Xeon).", "r²SCAN relaxation, 2 runs (128 atoms): 131 to 195 s each on 8 vCPUs (AMD EPYC).", "r²SCAN single point, with a search for lower electronic states, in the DFT code, 12 runs (128 to 307 atoms): 32 to 782 s each on one H200.", "r²SCAN single point, with a search for lower electronic states, in the DFT code (128 atoms): 523 s on 16 vCPUs (AMD EPYC).", "PBEsol stresses of the perfect crystal, for its lattice, in the DFT code (8 atoms): 11 s on 16 vCPUs (AMD EPYC).", "PBEsol single point, with a search for lower electronic states, in the DFT code (128 atoms): 236 s on 16 vCPUs (Intel Xeon).", "PBEsol single point, with a search for lower electronic states, in the DFT code, 6 runs (128 to 307 atoms): 21 to 120 s each on one H200.", "RPBE stresses of the perfect crystal, for its lattice, in the DFT code (8 atoms): 11 s on 16 vCPUs (AMD EPYC).", "RPBE single point, with a search for lower electronic states, in the DFT code (128 atoms): 283 s on 16 vCPUs (AMD EPYC).", "RPBE single point, with a search for lower electronic states, in the DFT code, 2 runs (128 to 307 atoms): 24 to 117 s each on one H100.", "r²SCAN relaxation, 9 runs (307 atoms): 26 to 321 s each on one H200.", "r²SCAN relaxation, 8 runs (307 atoms): 1,055 to 1,349 s each on 16 vCPUs (AMD EPYC, Intel Xeon).", "RPBE single point, with a search for lower electronic states, in the DFT code, 5 runs (307 atoms): 56 to 198 s each on one H200.", "r²SCAN relaxation, 2 runs (307 atoms): 332 to 394 s each on one H100.", "r²SCAN single point, with a search for lower electronic states, in the DFT code (307 atoms): 656 s on one H100.", "PBEsol single point, with a search for lower electronic states, in the DFT code (307 atoms): 145 s on one H100."]}